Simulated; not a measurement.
{"formula": "Ag10Si4O13", "space_group": "P-1", "property": "point defect", "of": {"defect": "Cl on O's site", "site": ["O", "2i", 0.1768, 0.1185, 0.2231]}, "method": {"name": "r²SCAN supercell at one k-point, searched from several starting structures in PBEsol, relaxed in VASP, given its energies by single points in our DFT code, corrected for its size, and set against HSE06's band edges", "program": "VASP 6.6.1 for the supercells' structures, with our DFT code for their energies, our DFT code for the band edges and the permittivity, and pydefect 0.10.1 for the correction", "known_error": "Twenty donors' levels were 0.15 eV from measured ones on average, but the seven deeper than 0.1 eV were 0.4 off and the worst 1.4; formation energies were 0.5 eV off for Schottky and Frenkel pairs, nearly all in halides, and a like calculation of neutral oxygen vacancies was 0.8 eV off. All those tests but the oxygen vacancies' had VASP's energies for the supercells, and not our DFT code's. The cells weren't relaxed again in our DFT code, which would usually change the energies only slightly."}, "notes": ["Charges from +1 to −1 were calculated, in a supercell of 108 atoms whose images lie 10.9 Å apart. There, at one mean-value k-point, away from Γ, VASP relaxed eleven defect structures with PBEsol, and then, with r²SCAN, the best at each charge that the defect held. A relaxation stops, often at its first step in the second functional, once it is predicted to gain under 4 meV more in the first or 8 meV in the second, and that gain is counted. One that runs out of steps may have up to 50 meV left. The size correction (after Kumagai and Oba) uses a static permittivity of 9.8 to 15.2 by axis. Of three sites it is on the one that is lowest at a charge of +1, by 0.10 and 1.69 eV in PBEsol. Its other charges were started only there, and on another site its levels may differ. Of the 13 sites that O has, only three were calculated.", "Only the nearest neighbours are listed, so longer bonds may be left out.", "The remaining notes are on the crystal's structure and ground state.", "r²SCAN puts Cu's and Ag's filled d levels too high, so such a compound's gap is typically 0.8 to 1.5 eV too narrow, and can close."], "caution": "Some of these results are doubtful; see the notes after them.", "structure": {"cell": {"a": 7.996, "b": 9.211, "c": 11.367, "alpha": 112.49, "beta": 98.25, "gamma": 101.56}, "sites": [["Ag", "2i", 0.0114, 0.1968, 0.076], ["Ag", "2i", 0.1231, 0.5983, 0.1341], ["Ag", "2i", 0.1678, 0.7192, 0.4202], ["Ag", "2i", 0.1539, 0.4058, 0.4205], ["Ag", "2i", 0.2131, 0.1654, 0.5626], ["Ag", "2i", 0.3208, 0.3695, 0.9295], ["Ag", "2i", 0.3049, 0.0693, 0.0606], ["Ag", "2i", 0.3836, 0.7673, 0.0431], ["Ag", "2i", 0.4269, 0.8691, 0.3282], ["Ag", "2i", 0.4297, 0.267, 0.4076], ["Si", "2i", 0.0716, 0.966, 0.2499], ["Si", "2i", 0.2159, 0.577, 0.7451], ["Si", "2i", 0.2637, 0.9106, 0.7344], ["Si", "2i", 0.4464, 0.5118, 0.2511], ["O", "2i", 0.0158, 0.791, 0.1226], ["O", "2i", 0.1093, -0.005, 0.7082], ["O", "2i", 0.1154, 0.4093, 0.6166], ["O", "2i", 0.1572, 0.7287, 0.7216], ["O", "2i", 0.1691, 0.5797, 0.8793], ["O", "2i", 0.1768, 0.1185, 0.2231], ["O", "2i", 0.1893, 0.9588, 0.376], ["O", "2i", 0.2745, 0.4215, 0.1271], ["O", "2i", 0.3675, 0.8872, 0.6208], ["O", "2i", 0.3894, 0.5578, 0.3892], ["O", "2i", 0.3914, 0.0143, 0.8809], ["O", "2i", 0.4311, 0.6176, 0.7606], ["O", "2i", 0.4318, 0.3268, 0.7556]], "relaxed_in": "r²SCAN", "starting_structure": "a measured one from the Crystallography Open Database"}, "values": {"host_band_gap_eV": 1.63, "stable_charges": [1, 0], "further_charges_may_be_stable": true, "transition_levels": [{"charges": "+1/0", "above_valence_band_eV": 1.58, "below_conduction_band_eV": 0.05, "kind": "shallow donor"}], "formation_energy_with_fermi_level_at_valence_band_top_eV": {"+1": 1.16, "0": 2.74}, "formation_energy_with_fermi_level_in_mid_gap_eV": 1.98, "growth_for_these_energies": {"chemical_potentials_from_elements_at_0_K_eV": {"Cl": -1.25, "O": -0.42}, "in_equilibrium_with": ["the phases into which the crystal would decompose, in its place", "solid SiO₂ from the Materials Project", "solid Ag₄SiO₄ from the Materials Project", "solid AgCl from the Materials Project", "solid Ag₃O from the Materials Project"]}}, "ground_state": {"method": "r²SCAN", "program": "our DFT code", "energy_above_hull_meV_per_atom": 23, "magnetic_order": "none"}, "notes_on_the_results": {"notes": ["Aligned by the mean electrostatic potential, HSE06's valence-band top lies 0.77 eV below r²SCAN's, and its conduction-band bottom 0.21 eV above r²SCAN's, whose gap is 0.65 eV with the supercell's settings. Unless it is said below, a deep level stays put while those edges move, so its depth changes by that edge's shift.", "The formation energies and levels are from single points in our DFT code with r²SCAN, at the same k-point, on the structures that VASP relaxed: the perfect cell's and the defect's at a charge of +1. The elements' energies are our DFT code's too, as the chemical potentials are. The structures, the spins, the orbitals that decide which states count and the band masses are VASP's. So are r²SCAN's own gap and band edges above.", "The level (+1/0) is shallow: no deeper state of its electron was found by a search that began in PBEsol, and a hydrogen-like model with a calculated band mass of 0.52 free-electron masses binds it by roughly 0.052 eV.", "At a charge of +1, it has 1 Si at 2.21 Å and 4 Ag at 2.44 to 2.95 Å, where O had 1 Si at 1.64 Å and 4 Ag at 2.18 to 2.80 Å.", "By these energies the crystal can't form from O₂ at 1000 K and 1 bar (−1.10 eV for O), so, of the growths that its competing phases allow, the one that needs the least of that gas is taken, whether or not it is the best. These energies put the crystal 23 meV per atom above its competing phases of other formulas, which is within the functional's error, so it is taken as level with them, which narrows the chemical potentials' range or fixes them.", "At a charge of −1 the extra electrons spread widely from each of the search's usual starting structures that settled in PBEsol, whose conduction band lies too low. So three distorted starting structures were relaxed again at a k-point where that band lies 0.38 eV higher. None gave a settled structure with those electrons localised in the gap. A DX centre isn't ruled out.", "The supercell's shape and volume were held, and the strain around this Cl reaches its images, so the formation energies may be too high or too low.", "The remaining notes are on the crystal's structure and ground state.", "The crystal's relaxation moved far from the starting structure."]}, "run_times": {"this_property": ["Our DFT code, r²SCAN single point (54 atoms, 18 k-points): 15 s on 16 vCPUs (AMD EPYC).", "Our DFT code, HSE06 single point with band energies (54 atoms, 12 k-points, bands at 1 k-point): 7.5 min on 32 vCPUs (AMD EPYC).", "Our DFT code, r²SCAN single point with band energies (54 atoms, 36 k-points, bands at 4 k-points): 28 s on 16 vCPUs (AMD EPYC).", "Our DFT code, r²SCAN DFPT Γ-point phonons, permittivity and Born charges with their ground state (54 atoms, 60 k-points, further k-points of its own for the field's response): 61 min on 16 vCPUs (AMD EPYC).", "pydefect, finite-size charge corrections, 10 runs: 2 s each on 4 vCPUs (Intel Xeon), summing to 20 s.", "Our DFT code, r²SCAN single point, 2 runs (108 atoms, 1 k-point): 2.1 min (charged cell) and 2.4 min on 4 vCPUs (Intel Xeon).", "Its runs, timed or not, include those on the perfect crystal, and any on an element, but not those behind its hull of competing phases."]}}